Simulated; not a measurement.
{"formula": "Mg2(O2)F5", "space_group": "Cmmm", "property": "Bader charges", "method": {"name": "r²SCAN, with Bader's analysis of the density", "program": "our DFT code", "known_error": "In our tests on over 100 crystals, our DFT code's and VASP's mean charges of an element differed by 0.01 e in the median, and by about 0.3 e at most, in perchlorates, where our DFT code's match a calculation with all the electrons."}, "notes": ["Sites are numbered by element in the order of the structure's list, and are given only where an element's atoms differ by 0.05 e or more.", "A Bader charge is not an oxidation state: in a salt it's usually smaller, and in an alloy it also counts how the atoms share the space.", "Our own script averages the atoms' charges, and gives any maximum of the density on a bond between two like atoms of a non-metal or metalloid to those atoms.", "The remaining notes are on the crystal's structure and ground state.", "r²SCAN can choose the wrong magnetic order, or give one to a crystal that really has none."], "caution": "The crystal's structure or ground state is in some doubt; see the notes after the results.", "structure": {"cell": {"a": 3.917, "b": 12.561, "c": 4.015}, "sites": [["Mg", "4i", 0, 0.1541, 0], ["O", "4j", 0, 0.4545, 0.5], ["F", "2a", 0, 0, 0], ["F", "4i", 0, 0.3164, 0], ["F", "4j", 0, 0.145, 0.5]], "relaxed_in": "r²SCAN", "starting_structure": "a calculated one from the Alexandria database"}, "values": {"mean_charges_e": {"Mg": 1.8, "O": 0.26, "F": -0.82}, "charges_of_unlike_sites_e": {"F1": -0.89, "F2": -0.88, "F3": -0.73}, "mean_basin_volumes_Å3": {"Mg": 4.5, "O": 9.8, "F": 14.0}}, "ground_state": {"method": "r²SCAN", "program": "our DFT code", "energy_above_hull_meV_per_atom": 50, "magnetic_order": "ferromagnetic", "kind_of_order_is_decided_in_this_method": false}, "notes_on_the_results": {"notes": ["The remaining notes are on the crystal's structure and ground state.", "The crystal's relaxation began in space group C2/m with 9 atoms in the primitive cell, and ended within 0.03 Å of the higher symmetry of space group Cmmm.", "The magnetic order is undecided, since the lowest states are too close to rank with confidence.", "Where a spin is spread over several atoms, as here, the gap in r²SCAN was typically about half of HSE06's in our tests."]}, "run_times": {"this_property": ["Our DFT code, r²SCAN single point with Bader charges (9 atoms, 400 k-points, spin-polarised): 13 s on 16 vCPUs (AMD EPYC)."]}}